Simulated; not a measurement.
{"formula": "Ba2LaNpO6", "space_group": "P2_1/c", "property": "Mössbauer parameters", "of": {"nucleus": "237Np"}, "method": {"name": "r²SCAN", "program": "dft", "known_error": "In our tests its isomer shifts missed 6 measured ones by 6 mm/s on average, of a range of 92."}, "notes": ["The parameters are for atoms at rest. They are calculated with harder PAW data than usual. Velocities are for the γ ray of 59.54 keV. They are calculated without the U, on the structure and in the magnetic order that r²SCAN+U gave. The coupling is eQVzz, for the ground level's tabulated quadrupole moment Q of +3886 mb (Stone, IAEA, INDC(NDS)-0833, 2021).", "The isomer shift is against NpAl₂, from the density at the nucleus by a straight line that is fitted to the measured shifts of 6 sites. So few sites, of which only one is in a metal, make the known error itself unsure. The one of Np(VI) was missed by 16 mm/s when it was left out of the fit. We haven't compared this nucleus's calculated couplings with measured ones.", "Spin–orbit coupling is left out, which can move the gradients at and beside Np. In our tests it moved some heavy elements' by next to nothing, and Bi's in Bi₂Se₃ by over half.", "The gradients are those of the magnetic state, whose order, uneven filling of the orbitals or slight distortion can give a site a gradient or an asymmetry that the structure's symmetry forbids.", "The remaining notes are on the crystal's structure and ground state.", "The ground state's moments on neptunium are the spins alone, without the orbital moments that spin–orbit coupling brings. The real moments on neptunium, and their order, may be quite different, or they may vanish.", "With spin–orbit coupling a gap in r²SCAN+U is usually too narrow, so it needn't be nearer the real one than the gap without.", "r²SCAN+U can choose the wrong magnetic order, or give one to a crystal that really has none."], "caution": "The crystal's structure or ground state is in some doubt; see the notes after the results.", "values": {"sites": {"Np": {"isomer_shift_mm_per_s": -38, "quadrupole_coupling_mm_per_s": null}}}, "structure": {"cell": {"a": 6.282, "b": 6.283, "c": 10.823, "beta": 124.98}, "sites": [["Ba", "4e", 0.2565, 0.0285, 0.7501], ["La", "2a", 0, 0, 0], ["Np", "2d", 0.5, 0, 0.5], ["O", "4e", 0.1778, 0.0248, 0.2642], ["O", "4e", 0.2717, 0.6993, 0.0418], ["O", "4e", 0.3473, 0.2282, 0.0474]], "relaxed_in": "r²SCAN+U (U = 1 eV on Np)", "starting_structure": "a calculated one from the Alexandria database"}, "ground_state": {"method": "r²SCAN+U", "program": "dft", "energy_above_hull_meV_per_atom": 0, "magnetic_order": "antiferromagnetic"}, "notes_on_the_results": {"notes": ["At Np the calculation gives a quadrupole coupling eQVzz of −15.20 mm/s, from Vzz = −7.77 at 59° to its shortest bond (to O) and η = 0.44, with Vzz in 10²¹ V/m².", "No quadrupole coupling is given as a value, since the f shell may be partly filled, and this calculation can't be relied on for which of its orbitals are filled.", "No hyperfine field is given, since at Np it usually comes mostly from the 5f electrons' orbital moment, which needs spin–orbit coupling.", "The remaining notes are on the crystal's structure and ground state.", "The electrons with a U may settle in several states, and this is the lowest that a search found in this cell.", "The ground state's band edges weren't searched for again with spin–orbit coupling, so its gap with that may be too wide."]}, "run_times": {"this_property": ["r²SCAN single point, 2 runs (40 atoms, spin-polarised): 40 s (18 k-points) and 66 s (54 k-points) on 16 vCPUs (AMD EPYC).", "r²SCAN single point with electric field gradients (40 atoms, 54 k-points, spin-polarised, 800 eV cutoff): 2.9 min on 16 vCPUs (AMD EPYC).", "Together these used 75 vCPU-minutes."]}}